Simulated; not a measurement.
{"formula": "ZrTe", "space_group": "Pnma", "property": "phonon-limited electrical resistivity", "method": {"name": "Harmonic phonons and their coupling to the electrons by linear response in PBEsol, with spin–orbit coupling, and then the Boltzmann equation, whose result our own script scales to the converged plasma energy", "program": "dft", "known_error": "In our tests on 16 heavy metals it gave 0.6 to 1.3 times the measured resistivities, and typically 0.85 times."}, "notes": ["The mesh of phonons stands for a supercell 11 Å wide. The electrons' smearing of 0.4 eV, with which the phonons were calculated, can hide a weak charge-density wave. For the sums over the Fermi surface, the phonons and their coupling were interpolated onto a much denser mesh.", "The resistivity that is given without an axis is the inverse of the conductivity's mean over directions, the mean free path is a mean too, and the plasma energy a root mean square.", "In our tests on 19 superconductors, which were without spin–orbit coupling, λ in PBEsol missed the value inferred from experiment by a factor of 1.4 on average.", "It's in PBEsol since the DFT code's linear response in r²SCAN doesn't take spin–orbit coupling.", "The remaining notes are on the crystal's structure and ground state.", "A real form can lie above another if it is made at high pressure or temperature. DFT can also misrank two forms, as r²SCAN puts rutile above anatase, and hcp Co above bcc."], "caution": "Some of these results are doubtful; see the notes after them.", "structure": {"cell": {"a": 7.438, "b": 3.812, "c": 6.993}, "sites": [["Zr", "4c", 0.0076, 0.25, 0.1876], ["Te", "4c", 0.2087, 0.25, 0.5752]], "relaxed_in": "r²SCAN", "starting_structure": "a measured one from the Crystallography Open Database"}, "values": {"resistivity_300K_microohm_cm": 73, "resistivity_by_axis_300K_microohm_cm": {"a": 84, "b": 59, "c": 82}, "resistivity_rise_300K_percent_per_K": 0.36, "resistivity_77K_microohm_cm": 12, "resistivity_of_8nm_wire_along_best_of_three_axes_300K_microohm_cm": 82, "current_weighted_mean_free_path_300K_nm": 5.4, "drude_lifetime_300K_fs": 14, "electronic_thermal_conductivity_by_wiedemann_franz_300K_W_per_m_K": 10, "plasma_energy_eV": 2.2, "plasma_energy_by_axis_eV": {"a": 2.0, "b": 2.4, "c": 2.0}, "root_mean_square_fermi_speed_1e6_m_per_s": 0.31, "states_of_both_spins_at_fermi_level_per_eV_per_atom": 0.44, "electron_phonon_coupling_lambda": 0.29, "transport_electron_phonon_coupling": 0.3, "phonon_energy_below_which_half_of_the_transport_coupling_lies_meV": 15, "phonon_energy_below_which_half_of_the_resistivity_at_77K_lies_meV": 12}, "ground_state": {"method": "r²SCAN", "program": "dft", "energy_above_hull_meV_per_atom": 25, "magnetic_order": "none"}, "notes_on_the_results": {"notes": ["The values aren't for the structure given, but for the one to which it relaxes again in PBEsol without spin–orbit coupling, where its volume is 4.2% smaller.", "In μΩ cm, the resistivity is 1207 times the transport coupling, λ_tr, over the square of the plasma energy in eV, times 0.96 for how fully 300 K excites the phonons, and times 0.98 for the rest: the current favours the states that scatter least, and the bands change within kT of the Fermi level. The rise with temperature and the value at 77 K are by Ziman's formula, which at 77 K lay 10 to 80% above the full Boltzmann equation in our tests.", "The wire is a square one along b, the best of three directions at right angles, whose walls scatter every electron diffusely. Wires in other directions may differ: in our two tests on cubic metals, they gave up to 7% more in NiAl, and about twice as much in ReO₃.", "The mean free path isn't scaled to the converged plasma energy, and its convergence with the mesh for the Fermi surface wasn't checked. With an eighth of the points on the mesh for the Fermi surface, the resistivity comes out 4% higher, and changes by up to 9% along single directions, and the wire's differs by 6%. That is usually mostly the coarser mesh's own error, and no error bar. The full mesh's density of states is within 3% of the converged one. The phonons' own mesh wasn't refined. At q = (0, 0.5, 0), q = (0, 0.5, 0.5), q = (0.5, 0, 0), q = (0.5, 0, 0.5), q = (0.5, 0.5, 0) and q = (0.5, 0.5, 0.5) in the reciprocal axes of the cell that is given, where a distortion would double the primitive cell, the phonons are merely interpolated, so an instability there could be missed.", "The remaining notes are on the crystal's structure and ground state.", "The crystal lies 25 meV per atom above another structure of this formula, a measured one (COD 1541211) in space group P-6m2."]}, "run_times": {"this_property": ["PBEsol single point, 2 runs (8 atoms): 5 s (54 k-points) and 20 s (450 k-points) on 4 vCPUs (AMD EPYC).", "PBEsol relaxation (8 atoms, 192 k-points, 6 steps): 20 s on 4 vCPUs (AMD EPYC).", "PBEsol+SOC DFPT electron–phonon coupling with its ground state, Boltzmann resistivity and Eliashberg equations (8 atoms, 324 k-points, 12-point q-mesh, 6,144-point fine k- and q-mesh): 9.0 h on 60 vCPUs (Intel Xeon).", "Together these used 539 vCPU-hours."]}}